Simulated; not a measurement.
{"material": "amorphous Al₀.₅Si₀.₅N₁.₁₇ on Si", "family": "amorphous insulators on silicon, germanium and other cubic channels", "design": {"channel": "Si", "host": "Al", "guest": "Si", "share": 0.5, "nitrogen": 1}, "what": "one periodic stack of amorphous Al₀.₅Si₀.₅N₁.₁₇ and Si(001), with two interfaces", "formula": "Al37N97Si125", "method": "A stack is periodic, with two abrupt interfaces on Si(001), and has no native oxide, interlayer, hydrogen or fixed charge. The insulator has just enough extra anions to take the electrons of the faces' cut bonds. The insulator was melted and quenched between the faces by the learned potential PET-MAD, with every mass set to 25 u, under restraints that keep the channel whole, its back bonds free of anions, the anions apart and the film unpolarised. Then r²SCAN relaxed it for up to about eight steps at one k-point, with the channel's inner planes held, and lined up the two sides by the potentials at their atoms. The insulator's edges are medians over 5 cells of the glass alone, which PET-MAD quenched and r²SCAN relaxed. They are from PBE0 with 1/ε∞ of exact exchange, in one snapshot of PET-MAD's zero-point and 300 K vibrations. The channel's edges are HSE06's at r²SCAN's lattice, with the valence edge raised as spin–orbit coupling raises r²SCAN's. The code is our DFT code, but for the channel's lattice and spin–orbit shift and the glass's ε∞, which are VASP's.", "check_against_measurements": {"summary": "This method failed its check, against internal photoemission from one group on 12 channels and photoemission from seven groups on silicon. Between channels, a change in the insulator's conduction edge over the channel's valence edge was 0.68 eV off (root mean square), where 0.5 was allowed and predicting no change gives 0.70. A change of insulator was 0.69 eV off for electrons, against 0.64, and 0.87 for holes, against 0.92. Without silica, both were about twice as far off as predicting no change. Against internal photoemission, the conduction edges of insulators other than silica lay 0.5 eV too low on silicon, on average, and 0.5 eV too high on germanium. Barriers for holes were 0.7 eV too high on average, and Al₂O₃'s and HfO₂'s on silicon 0.9 to 2.3 eV too high. Nine of the alloy channels weren't compared, SiGe among them. The channel's gap, which the barrier for electrons subtracts, is unchecked, as are the density, the permittivity and the bonds.", "properties": {}}, "caveats": ["The potential feels no long-range field, and it sets where the ions near the interface end up, and so the interface's dipole. Melting eight pairs again in r²SCAN moved their mean barriers by up to 0.7 eV, and the standard errors leave that out.", "A stack has a gap if r²SCAN gives it over 0.3 eV at its one k-point. The others are averaged in, and the mean is unsound if they are the majority.", "By our own rule, a cell is partly crystallised if its cations' strongest Bragg peak is over half a perfect crystal's. Glassy ones have 0.15 to 0.4 of it, and some lie between.", "The hybrid's gaps of these glasses can miss those of real films by about 2 eV either way. Silica's is 9.9 eV against a measured 8.9 (Afanas'ev and Stesmans, 2000)."], "against_photoemission": "This very pair wasn't compared. In the check's AlN on Si, the insulator's conduction edge over the channel's valence edge is 1.70 eV below one group's measured value, and the barrier for holes is 0.53 eV below what follows from that group's gap of the insulator. This design may miss by another amount.", "this_stack": {"electron_barrier_ev": null, "hole_barrier_ev": null, "r2scan_gap_at_one_k_point_ev": 0.124}, "mean_of_all_stacks": {"electron_barrier_ev": null, "hole_barrier_ev": null, "percent_with_a_gap": 30.0}, "partly_crystallised": false, "strongest_bragg_peak_of_the_cations": 0.136, "mean_atom_of_the_channel_faces": {"bonds_to_insulator_anions": 1.938, "bonds_to_insulator_cations": 0.438, "bonds_along_the_face": 0.0, "share_with_under_four_bonds": 0.188}, "largest_force_left_ev_angstrom": 0.039, "quench_ps": 13.8, "structure_from_learned_potential": {"lattice_angstrom": [[10.88, 0.0, 0.0], [0.0, 10.88, 0.0], [0.0, 0.0, 32.586]], "sites_fractional": [["Si", 0.964, 0.9879, 0.4164], ["Si", 0.2557, 0.2733, 0.4155], ["Si", 0.0096, 0.5104, 0.4193], ["Si", 0.2185, 0.7163, 0.4204], ["Si", 0.5062, 0.0556, 0.4287], ["Si", 0.7493, 0.2287, 0.4134], ["Si", 0.4789, 0.4798, 0.4213], ["Si", 0.7553, 0.8006, 0.424], ["Si", 0.1142, 0.376, 0.3737], ["Si", 0.3697, 0.1285, 0.3777], ["Si", 0.1074, 0.8594, 0.3778], ["Si", 0.3734, 0.6234, 0.3783], ["Si", 0.6268, 0.3783, 0.3786], ["Si", 0.8751, 0.1212, 0.3688], ["Si", 0.6, 0.8852, 0.3824], ["Si", 0.8713, 0.6428, 0.3811], ["Si", 0.9989, 0.2501, 0.3313], ["Si", 0.2439, 0.993, 0.3377], ["Si", 0.9927, 0.7458, 0.3324], ["Si", 0.2489, 0.5017, 0.3346], ["Si", 0.5008, 0.2513, 0.3353], ["Si", 0.7383, 0.9916, 0.3348], ["Si", 0.4958, 0.7514, 0.3364], ["Si", 0.7519, 0.5061, 0.3375], ["Si", 0.125, 0.125, 0.2921], ["Si", 0.375, 0.375, 0.2921], ["Si", 0.125, 0.625, 0.2921], ["Si", 0.375, 0.875, 0.2921], ["Si", 0.625, 0.125, 0.2921], ["Si", 0.875, 0.375, 0.2921], ["Si", 0.625, 0.625, 0.2921], ["Si", 0.875, 0.875, 0.2921], ["Si", 0.0, 0.0, 0.2504], ["Si", 0.25, 0.25, 0.2504], ["Si", 0.0, 0.5, 0.2504], ["Si", 0.25, 0.75, 0.2504], ["Si", 0.5, 0.0, 0.2504], ["Si", 0.75, 0.25, 0.2504], ["Si", 0.5, 0.5, 0.2504], ["Si", 0.75, 0.75, 0.2504], ["Si", 0.125, 0.375, 0.2087], ["Si", 0.375, 0.125, 0.2087], ["Si", 0.125, 0.875, 0.2087], ["Si", 0.375, 0.625, 0.2087], ["Si", 0.625, 0.375, 0.2087], ["Si", 0.875, 0.125, 0.2087], ["Si", 0.625, 0.875, 0.2087], ["Si", 0.875, 0.625, 0.2087], ["Si", 0.0, 0.25, 0.1669], ["Si", 0.25, 0.0, 0.1669], ["Si", 0.0, 0.75, 0.1669], ["Si", 0.25, 0.5, 0.1669], ["Si", 0.5, 0.25, 0.1669], ["Si", 0.75, 0.0, 0.1669], ["Si", 0.5, 0.75, 0.1669], ["Si", 0.75, 0.5, 0.1669], ["Si", 0.125, 0.125, 0.1252], ["Si", 0.375, 0.375, 0.1252], ["Si", 0.125, 0.625, 0.1252], ["Si", 0.375, 0.875, 0.1252], ["Si", 0.625, 0.125, 0.1252], ["Si", 0.875, 0.375, 0.1252], ["Si", 0.625, 0.625, 0.1252], ["Si", 0.875, 0.875, 0.1252], ["Si", 0.9983, 0.0078, 0.0843], ["Si", 0.2463, 0.2589, 0.0819], ["Si", 0.0122, 0.4926, 0.0799], ["Si", 0.2501, 0.7483, 0.0826], ["Si", 0.507, 0.9887, 0.0855], ["Si", 0.7514, 0.254, 0.0833], ["Si", 0.5099, 0.4945, 0.0804], ["Si", 0.7525, 0.7435, 0.085], ["Si", 0.132, 0.37, 0.03], ["Si", 0.3985, 0.1409, 0.0497], ["Si", 0.1247, 0.8873, 0.0435], ["Si", 0.3836, 0.6266, 0.0414], ["Si", 0.6518, 0.3832, 0.0353], ["Si", 0.8727, 0.1279, 0.0415], ["Si", 0.6212, 0.8545, 0.043], ["Si", 0.8927, 0.6386, 0.0444], ["Si", 0.9475, 0.2659, 0.9886], ["Si", 0.2922, 0.9907, 0.0185], ["Si", 0.9782, 0.7951, 0.0003], ["Si", 0.2864, 0.5113, 0.9919], ["Si", 0.5672, 0.1975, 0.0069], ["Si", 0.7573, 0.9755, 0.008], ["Si", 0.4723, 0.7679, 0.9942], ["Si", 0.8035, 0.5182, 0.9937], ["Si", 0.8846, 0.3856, 0.8393], ["Si", 0.0198, 0.1915, 0.4753], ["N", 0.6714, 0.1192, 0.8959], ["Al", 0.926, 0.9291, 0.5798], ["N", 0.4741, 0.7804, 0.4992], ["N", 0.9362, 0.0194, 0.892], ["Al", 0.6408, 0.2825, 0.8703], ["Si", 0.8636, 0.4441, 0.6289], ["N", 0.6515, 0.1936, 0.7143], ["N", 0.561, 0.8766, 0.8068], ["Al", 0.1103, 0.4288, 0.6208], ["Al", 0.4877, 0.0737, 0.5294], ["N", 0.6456, 0.4453, 0.7332], ["N", 0.7598, 0.6071, 0.9517], ["N", 0.2432, 0.8955, 0.7045], ["N", 0.8849, 0.7518, 0.8796], ["N", 0.809, 0.4281, 0.6783], ["Al", 0.5477, 0.7009, 0.8147], ["N", 0.1464, 0.5788, 0.4454], ["N", 0.0224, 0.8704, 0.7505], ["Al", 0.2697, 0.1276, 0.8129], ["Al", 0.1426, 0.4805, 0.7157], ["Si", 0.5822, 0.6792, 0.4878], ["Al", 0.1383, 0.6904, 0.7833], ["Si", 0.3716, 0.8813, 0.9358], ["N", 0.2761, 0.3024, 0.8272], ["N", 0.8525, 0.1039, 0.6636], ["Al", 0.164, 0.3983, 0.7967], ["Si", 0.256, 0.57, 0.5522], ["N", 0.921, 0.2263, 0.9379], ["Al", 0.2212, 0.8078, 0.6021], ["N", 0.9853, 0.5582, 0.6223], ["N", 0.4611, 0.0001, 0.9144], ["N", 0.5403, 0.5397, 0.4648], ["Al", 0.2073, 0.0553, 0.5732], ["Si", 0.8454, 0.7741, 0.5058], ["N", 0.9912, 0.7585, 0.4852], ["N", 0.8398, 0.9482, 0.8142], ["Si", 0.5785, 0.0914, 0.9379], ["N", 0.3817, 0.4321, 0.9588], ["Si", 0.9396, 0.2168, 0.5726], ["N", 0.532, 0.7864, 0.6207], ["Al", 0.245, 0.2652, 0.6894], ["N", 0.7863, 0.192, 0.5846], ["N", 0.8471, 0.8731, 0.9821], ["Si", 0.6277, 0.449, 0.7882], ["N", 0.1395, 0.6558, 0.8787], ["N", 0.7679, 0.9362, 0.7421], ["Si", 0.8517, 0.9188, 0.8647], ["N", 0.1815, 0.0801, 0.7675], ["N", 0.8444, 0.6557, 0.5429], ["N", 0.336, 0.4688, 0.519], ["N", 0.0257, 0.0874, 0.5883], ["N", 0.7328, 0.4818, 0.6006], ["N", 0.1354, 0.3699, 0.9082], ["Si", 0.8457, 0.6113, 0.7879], ["N", 0.3957, 0.6554, 0.6928], ["N", 0.2123, 0.4231, 0.6691], ["N", 0.6434, 0.13, 0.4344], ["Si", 0.9091, 0.9724, 0.7659], ["N", 0.7236, 0.7387, 0.4719], ["N", 0.2525, 0.4571, 0.5917], ["N", 0.8903, 0.4981, 0.8835], ["Al", 0.4756, 0.649, 0.8946], ["Si", 0.7511, 0.5515, 0.707], ["N", 0.9523, 0.4845, 0.4694], ["N", 0.1063, 0.5783, 0.5345], ["N", 0.4009, 0.0411, 0.8359], ["Al", 0.5207, 0.5869, 0.7275], ["N", 0.1881, 0.1282, 0.8737], ["N", 0.5568, 0.3542, 0.8239], ["N", 0.3686, 0.5095, 0.8741], ["Si", 0.0331, 0.7088, 0.643], ["N", 0.359, 0.3806, 0.4339], ["N", 0.8113, 0.2649, 0.8605], ["Al", 0.3495, 0.881, 0.489], ["N", 0.0143, 0.7394, 0.953], ["Si", 0.2796, 0.6173, 0.8461], ["Al", 0.7847, 0.0936, 0.7154], ["N", 0.8444, 0.9225, 0.525], ["N", 0.039, 0.0433, 0.4601], ["Si", 0.7119, 0.8797, 0.7871], ["Al", 0.2493, 0.4368, 0.4721], ["N", 0.8602, 0.6256, 0.7358], ["N", 0.2242, 0.6042, 0.9544], ["N", 0.482, 0.5435, 0.6266], ["N", 0.5981, 0.0598, 0.6376], ["N", 0.7505, 0.4068, 0.5216], ["N", 0.1404, 0.6501, 0.7257], ["Al", 0.9735, 0.3933, 0.9242], ["Si", 0.2565, 0.0256, 0.6699], ["N", 0.6523, 0.1203, 0.5184], ["N", 0.4611, 0.7473, 0.9408], ["N", 0.5958, 0.6156, 0.5389], ["Si", 0.1507, 0.7196, 0.929], ["Al", 0.6779, 0.2678, 0.5482], ["N", 0.2402, 0.8328, 0.7896], ["N", 0.3769, 0.8981, 0.9892], ["Si", 0.1449, 0.2849, 0.8651], ["Al", 0.9776, 0.7381, 0.716], ["N", 0.9178, 0.4207, 0.9792], ["Si", 0.6764, 0.3341, 0.6946], ["Al", 0.5095, 0.4792, 0.5182], ["Al", 0.7052, 0.9843, 0.549], ["N", 0.53, 0.359, 0.565], ["N", 0.9742, 0.2625, 0.5222], ["N", 0.0324, 0.7954, 0.5961], ["Al", 0.2607, 0.4738, 0.9184], ["N", 0.2256, 0.556, 0.8027], ["Al", 0.5686, 0.9801, 0.8608], ["Si", 0.7333, 0.737, 0.8604], ["Si", 0.5274, 0.6699, 0.6542], ["N", 0.7358, 0.722, 0.8065], ["N", 0.3147, 0.7092, 0.5669], ["N", 0.5024, 0.2133, 0.9601], ["N", 0.651, 0.0694, 0.9845], ["N", 0.701, 0.8798, 0.8792], ["Al", 0.4825, 0.76, 0.5596], ["N", 0.7632, 0.9426, 0.602], ["N", 0.2325, 0.8247, 0.4557], ["N", 0.528, 0.5727, 0.7828], ["Al", 0.3176, 0.5406, 0.6404], ["Si", 0.0784, 0.1692, 0.7387], ["Al", 0.9901, 0.6461, 0.5695], ["Al", 0.7556, 0.0648, 0.4734], ["N", 0.6382, 0.6239, 0.8764], ["Al", 0.3815, 0.8787, 0.8163], ["Si", 0.8735, 0.3649, 0.4934], ["N", 0.6309, 0.3993, 0.9158], ["Al", 0.2695, 0.122, 0.4966], ["Si", 0.414, 0.3683, 0.8473], ["N", 0.1228, 0.1397, 0.6848], ["Si", 0.0443, 0.6106, 0.488], ["N", 0.9848, 0.6393, 0.8103], ["N", 0.3988, 0.7315, 0.8492], ["N", 0.9333, 0.1208, 0.7491], ["Si", 0.7217, 0.5239, 0.9084], ["Si", 0.8427, 0.1566, 0.898], ["N", 0.6391, 0.6476, 0.69], ["Si", 0.4879, 0.3462, 0.934], ["N", 0.4392, 0.2726, 0.8888], ["Si", 0.5789, 0.4272, 0.6132], ["Si", 0.9875, 0.6339, 0.8624], ["Si", 0.594, 0.9243, 0.6121], ["N", 0.8611, 0.2408, 0.457], ["Si", 0.2551, 0.7337, 0.6949], ["Al", 0.8495, 0.7534, 0.939], ["N", 0.3605, 0.1459, 0.6803], ["Al", 0.9995, 0.1503, 0.6453], ["N", 0.9765, 0.3201, 0.6148], ["N", 0.2495, 0.9696, 0.6205], ["N", 0.3307, 0.1741, 0.5482], ["N", 0.2162, 0.874, 0.9203], ["Si", 0.1754, 0.9244, 0.7533], ["Al", 0.1069, 0.9995, 0.8979], ["Al", 0.1029, 0.8949, 0.4846], ["N", 0.5801, 0.326, 0.6528], ["N", 0.1753, 0.2555, 0.4659], ["N", 0.5392, 0.938, 0.5613], ["N", 0.0362, 0.343, 0.8303], ["N", 0.7878, 0.4682, 0.8045], ["Al", 0.3544, 0.3393, 0.5616], ["N", 0.1393, 0.3283, 0.743], ["N", 0.2111, 0.9716, 0.5222], ["Si", 0.7511, 0.0885, 0.6254], ["N", 0.4165, 0.0438, 0.4749], ["Al", 0.3637, 0.1194, 0.8849], ["Al", 0.5281, 0.1686, 0.6726], ["N", 0.1993, 0.694, 0.6464], ["N", 0.827, 0.9367, 0.4365], ["Si", 0.7356, 0.5461, 0.551]]}, "structure_after_r2scan": {"lattice_angstrom": [[10.88, 0.0, 0.0], [0.0, 10.88, 0.0], [0.0, 0.0, 32.586]], "sites_fractional": [["Si", 0.9655, 0.9861, 0.4151], ["Si", 0.2575, 0.2719, 0.4154], ["Si", 0.0138, 0.5104, 0.4195], ["Si", 0.2209, 0.7188, 0.4199], ["Si", 0.5097, 0.0537, 0.4292], ["Si", 0.7563, 0.224, 0.4157], ["Si", 0.4807, 0.4788, 0.4211], ["Si", 0.7587, 0.7893, 0.422], ["Si", 0.115, 0.3742, 0.3737], ["Si", 0.3726, 0.1258, 0.3776], ["Si", 0.1107, 0.8608, 0.3766], ["Si", 0.3741, 0.6236, 0.3778], ["Si", 0.6291, 0.3733, 0.3794], ["Si", 0.8743, 0.1199, 0.3677], ["Si", 0.6029, 0.882, 0.3814], ["Si", 0.8729, 0.6364, 0.3802], ["Si", 0.9988, 0.2494, 0.3313], ["Si", 0.2455, 0.9933, 0.337], ["Si", 0.9928, 0.746, 0.3328], ["Si", 0.2488, 0.5012, 0.3348], ["Si", 0.5018, 0.2506, 0.3358], ["Si", 0.7378, 0.9907, 0.3346], ["Si", 0.496, 0.7506, 0.3357], ["Si", 0.7514, 0.5023, 0.3371], ["Si", 0.125, 0.125, 0.2921], ["Si", 0.375, 0.375, 0.2921], ["Si", 0.125, 0.625, 0.2921], ["Si", 0.375, 0.875, 0.2921], ["Si", 0.625, 0.125, 0.2921], ["Si", 0.875, 0.375, 0.2921], ["Si", 0.625, 0.625, 0.2921], ["Si", 0.875, 0.875, 0.2921], ["Si", 0.0, 0.0, 0.2504], ["Si", 0.25, 0.25, 0.2504], ["Si", 0.0, 0.5, 0.2504], ["Si", 0.25, 0.75, 0.2504], ["Si", 0.5, 0.0, 0.2504], ["Si", 0.75, 0.25, 0.2504], ["Si", 0.5, 0.5, 0.2504], ["Si", 0.75, 0.75, 0.2504], ["Si", 0.125, 0.375, 0.2087], ["Si", 0.375, 0.125, 0.2087], ["Si", 0.125, 0.875, 0.2087], ["Si", 0.375, 0.625, 0.2087], ["Si", 0.625, 0.375, 0.2087], ["Si", 0.875, 0.125, 0.2087], ["Si", 0.625, 0.875, 0.2087], ["Si", 0.875, 0.625, 0.2087], ["Si", 0.0, 0.25, 0.1669], ["Si", 0.25, 0.0, 0.1669], ["Si", 0.0, 0.75, 0.1669], ["Si", 0.25, 0.5, 0.1669], ["Si", 0.5, 0.25, 0.1669], ["Si", 0.75, 0.0, 0.1669], ["Si", 0.5, 0.75, 0.1669], ["Si", 0.75, 0.5, 0.1669], ["Si", 0.125, 0.125, 0.1252], ["Si", 0.375, 0.375, 0.1252], ["Si", 0.125, 0.625, 0.1252], ["Si", 0.375, 0.875, 0.1252], ["Si", 0.625, 0.125, 0.1252], ["Si", 0.875, 0.375, 0.1252], ["Si", 0.625, 0.625, 0.1252], ["Si", 0.875, 0.875, 0.1252], ["Si", 0.9998, 0.0065, 0.0844], ["Si", 0.2472, 0.2584, 0.0818], ["Si", 0.0119, 0.4919, 0.0799], ["Si", 0.2526, 0.7464, 0.0826], ["Si", 0.5062, 0.9875, 0.0849], ["Si", 0.7534, 0.252, 0.083], ["Si", 0.5102, 0.4937, 0.0805], ["Si", 0.7526, 0.7431, 0.0849], ["Si", 0.1333, 0.3692, 0.0289], ["Si", 0.3991, 0.1425, 0.0484], ["Si", 0.1252, 0.8838, 0.0437], ["Si", 0.3841, 0.6241, 0.0407], ["Si", 0.6531, 0.3823, 0.0351], ["Si", 0.8753, 0.126, 0.0408], ["Si", 0.6219, 0.8539, 0.0424], ["Si", 0.8927, 0.6379, 0.0438], ["Si", 0.9505, 0.2657, 0.9882], ["Si", 0.296, 0.9859, 0.0201], ["Si", 0.9793, 0.793, 0.9997], ["Si", 0.2862, 0.5088, 0.9913], ["Si", 0.5695, 0.1969, 0.006], ["Si", 0.759, 0.9738, 0.008], ["Si", 0.4728, 0.7657, 0.9938], ["Si", 0.8052, 0.5171, 0.9929], ["Si", 0.8849, 0.3832, 0.8385], ["Si", 0.0189, 0.1938, 0.4734], ["N", 0.6736, 0.1182, 0.8959], ["Al", 0.9296, 0.9291, 0.5809], ["N", 0.4778, 0.7836, 0.4987], ["N", 0.9371, 0.0191, 0.8911], ["Al", 0.6404, 0.28, 0.8698], ["Si", 0.8646, 0.4442, 0.6282], ["N", 0.6531, 0.1933, 0.7137], ["N", 0.5617, 0.8737, 0.8064], ["Al", 0.1109, 0.428, 0.6203], ["Al", 0.4898, 0.0756, 0.5293], ["N", 0.6467, 0.4439, 0.7321], ["N", 0.7619, 0.6052, 0.9506], ["N", 0.2437, 0.8949, 0.7032], ["N", 0.8855, 0.7504, 0.8793], ["N", 0.8113, 0.4269, 0.6775], ["Al", 0.5486, 0.699, 0.8142], ["N", 0.1491, 0.5827, 0.4446], ["N", 0.0232, 0.8706, 0.7496], ["Al", 0.2689, 0.124, 0.8131], ["Al", 0.1449, 0.4803, 0.7156], ["Si", 0.583, 0.6793, 0.4874], ["Al", 0.1393, 0.6885, 0.7828], ["Si", 0.3728, 0.8798, 0.9355], ["N", 0.2765, 0.2998, 0.8265], ["N", 0.8546, 0.1058, 0.6637], ["Al", 0.1646, 0.396, 0.7964], ["Si", 0.2572, 0.5706, 0.5519], ["N", 0.9215, 0.2265, 0.9371], ["Al", 0.2234, 0.8066, 0.6017], ["N", 0.9864, 0.5576, 0.6211], ["N", 0.4629, 0.9983, 0.9138], ["N", 0.5403, 0.5395, 0.4645], ["Al", 0.2091, 0.0552, 0.5725], ["Si", 0.8442, 0.7745, 0.505], ["N", 0.9923, 0.7629, 0.4855], ["N", 0.8422, 0.9455, 0.8137], ["Si", 0.5802, 0.0895, 0.9376], ["N", 0.3825, 0.4297, 0.9582], ["Si", 0.9399, 0.2142, 0.5714], ["N", 0.5349, 0.7826, 0.6191], ["Al", 0.245, 0.2643, 0.6895], ["N", 0.7857, 0.1818, 0.582], ["N", 0.8489, 0.8715, 0.9813], ["Si", 0.6291, 0.4476, 0.7874], ["N", 0.1404, 0.6558, 0.8776], ["N", 0.7681, 0.9368, 0.742], ["Si", 0.8523, 0.9177, 0.8644], ["N", 0.1828, 0.0786, 0.7668], ["N", 0.8451, 0.6581, 0.5425], ["N", 0.3365, 0.4692, 0.5183], ["N", 0.0267, 0.0858, 0.5875], ["N", 0.7345, 0.4815, 0.5996], ["N", 0.1361, 0.3686, 0.9071], ["Si", 0.8465, 0.6098, 0.7873], ["N", 0.3964, 0.6528, 0.6915], ["N", 0.212, 0.4225, 0.6684], ["N", 0.6544, 0.1158, 0.434], ["Si", 0.9097, 0.972, 0.7657], ["N", 0.7257, 0.7337, 0.4705], ["N", 0.2528, 0.4573, 0.591], ["N", 0.8911, 0.4963, 0.8823], ["Al", 0.4756, 0.6465, 0.894], ["Si", 0.7526, 0.5503, 0.7064], ["N", 0.9568, 0.4895, 0.4695], ["N", 0.1079, 0.5813, 0.5341], ["N", 0.4013, 0.038, 0.8353], ["Al", 0.5234, 0.5857, 0.7266], ["N", 0.189, 0.1258, 0.873], ["N", 0.5567, 0.3527, 0.8229], ["N", 0.3686, 0.5068, 0.8732], ["Si", 0.0346, 0.7072, 0.6429], ["N", 0.3591, 0.3815, 0.4326], ["N", 0.811, 0.2628, 0.8595], ["Al", 0.351, 0.8826, 0.4891], ["N", 0.0164, 0.7373, 0.9524], ["Si", 0.2795, 0.615, 0.8456], ["Al", 0.786, 0.0939, 0.7156], ["N", 0.8322, 0.9283, 0.5209], ["N", 0.0335, 0.044, 0.4592], ["Si", 0.7135, 0.8775, 0.787], ["Al", 0.2499, 0.4367, 0.4716], ["N", 0.8616, 0.6242, 0.7352], ["N", 0.2259, 0.6011, 0.953], ["N", 0.4826, 0.5403, 0.6256], ["N", 0.6019, 0.0545, 0.6385], ["N", 0.7555, 0.4085, 0.521], ["N", 0.141, 0.6501, 0.7249], ["Al", 0.9745, 0.3925, 0.9233], ["Si", 0.2576, 0.0254, 0.6691], ["N", 0.6511, 0.124, 0.5159], ["N", 0.4616, 0.7453, 0.94], ["N", 0.5973, 0.6162, 0.5382], ["Si", 0.1526, 0.7175, 0.9286], ["Al", 0.6791, 0.2682, 0.5461], ["N", 0.2421, 0.8303, 0.788], ["N", 0.3772, 0.8958, 0.9888], ["Si", 0.1452, 0.2823, 0.8644], ["Al", 0.9793, 0.7369, 0.7162], ["N", 0.9198, 0.4203, 0.9783], ["Si", 0.6783, 0.333, 0.6936], ["Al", 0.5091, 0.4804, 0.5182], ["Al", 0.7087, 0.0016, 0.5513], ["N", 0.5321, 0.3599, 0.5633], ["N", 0.9742, 0.2608, 0.5211], ["N", 0.0343, 0.7949, 0.5954], ["Al", 0.2627, 0.4701, 0.9179], ["N", 0.2263, 0.5537, 0.8019], ["Al", 0.5676, 0.9772, 0.8602], ["Si", 0.7341, 0.7355, 0.86], ["Si", 0.5286, 0.6669, 0.6531], ["N", 0.7371, 0.72, 0.806], ["N", 0.3165, 0.7102, 0.5658], ["N", 0.5039, 0.2117, 0.9593], ["N", 0.6537, 0.0693, 0.9841], ["N", 0.7017, 0.8792, 0.8779], ["Al", 0.4855, 0.7617, 0.5593], ["N", 0.7677, 0.9401, 0.6019], ["N", 0.2345, 0.8269, 0.4553], ["N", 0.5301, 0.572, 0.7816], ["Al", 0.3186, 0.5398, 0.6405], ["Si", 0.0796, 0.168, 0.7386], ["Al", 0.9909, 0.6466, 0.5691], ["Al", 0.7571, 0.0345, 0.4753], ["N", 0.6384, 0.6228, 0.8756], ["Al", 0.3819, 0.8758, 0.8156], ["Si", 0.8782, 0.369, 0.4927], ["N", 0.6312, 0.3981, 0.9145], ["Al", 0.2719, 0.1237, 0.4962], ["Si", 0.414, 0.3658, 0.8467], ["N", 0.1243, 0.1386, 0.6841], ["Si", 0.0476, 0.6153, 0.4878], ["N", 0.9859, 0.6375, 0.8096], ["N", 0.3988, 0.7283, 0.8481], ["N", 0.9344, 0.1199, 0.7484], ["Si", 0.7222, 0.5223, 0.9076], ["Si", 0.8427, 0.156, 0.8975], ["N", 0.6407, 0.6456, 0.6886], ["Si", 0.489, 0.3442, 0.9335], ["N", 0.4405, 0.2704, 0.888], ["Si", 0.5807, 0.4256, 0.6121], ["Si", 0.9882, 0.632, 0.8618], ["Si", 0.5974, 0.9209, 0.6117], ["N", 0.8722, 0.2553, 0.4533], ["Si", 0.2559, 0.733, 0.6942], ["Al", 0.8517, 0.751, 0.9387], ["N", 0.3615, 0.1461, 0.6789], ["Al", 0.001, 0.1507, 0.6449], ["N", 0.9752, 0.319, 0.6132], ["N", 0.25, 0.9688, 0.6195], ["N", 0.3322, 0.1748, 0.5478], ["N", 0.2173, 0.8728, 0.9196], ["Si", 0.1763, 0.9233, 0.7525], ["Al", 0.1071, 0.9984, 0.8982], ["Al", 0.1045, 0.8979, 0.4837], ["N", 0.5855, 0.322, 0.6509], ["N", 0.1767, 0.254, 0.465], ["N", 0.5441, 0.9425, 0.5614], ["N", 0.0364, 0.3391, 0.8293], ["N", 0.7889, 0.4663, 0.8035], ["Al", 0.3552, 0.34, 0.5611], ["N", 0.1409, 0.3271, 0.7421], ["N", 0.2123, 0.9743, 0.5209], ["Si", 0.7532, 0.0854, 0.6263], ["N", 0.419, 0.0452, 0.4746], ["Al", 0.3651, 0.1167, 0.8844], ["Al", 0.5302, 0.1665, 0.6722], ["N", 0.2001, 0.6924, 0.6454], ["N", 0.8312, 0.925, 0.4329], ["Si", 0.737, 0.5466, 0.5504]]}, "definitions": "The barrier for holes is the channel's valence edge less the insulator's, and that for electrons is the insulator's conduction edge less the channel's. By our own rule, the glass's valence edge passes over one filled level for every 20 anions, which in oxides usually puts it 0.2 to 0.7 eV under the highest, and with nitrogen can put it further. Its conduction edge passes over up to as many empty levels that are spread over fewer than ten atoms.", "notes_on_the_results": {"why_null": "Most of this design's stacks have no gap, so charge can cross their interfaces and pin the line-up. The mean barriers are left null, as are those of each stack with no gap."}, "run_times": ["r²SCAN and HSE06 on the channel's crystal in our DFT code (8 atoms): 26 s on 16 vCPUs (Intel Xeon).", "melt, quench and vibrations of the glass with PET-MAD, 6 runs (130 atoms): 1,259 to 3,785 s each on 4 vCPUs (AMD EPYC, Intel Xeon).", "r²SCAN relaxation of the glass in our DFT code, 5 runs (130 atoms): 117 to 394 s each on 16 vCPUs (AMD EPYC, Intel Xeon).", "levels of the glass in our DFT code, once with HSE06 and twice with dielectric-dependent PBE0, 5 runs (130 atoms): 137 to 277 s each on 16 vCPUs (AMD EPYC, Intel Xeon).", "r²SCAN relaxation of the glass in our DFT code, with no result: 255 s on 16 vCPUs (Intel Xeon).", "melt and quench of the insulator on the channel with PET-MAD, 10 runs (259 atoms): 1,031 to 1,644 s each on 16 vCPUs (AMD EPYC, Intel Xeon).", "r²SCAN relaxation of the stack in our DFT code, 10 runs (259 atoms): 80 to 393 s each on 16 vCPUs (AMD EPYC)."]}